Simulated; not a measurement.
{"formula": "NH4BAsO4F", "space_group": "Cc", "property": "dielectric response", "method": {"name": "r²SCAN perturbation theory for the field, and r²SCAN+rVV10 finite displacements for the vibrations, at 0 K", "program": "dft"}, "notes": ["Harmonic stretches of bonds to H lie several per cent above the real ones.", "Any group that turns in the real crystal, and would add to the static permittivity, is held here in one orientation.", "The indices and the reflectance, at normal incidence, hold well below the gap and above the vibrations, and the polarisability is by Clausius and Mossotti's relation. A single permittivity is a mean over directions, and the single index and the reflectance follow from the mean electronic permittivity. The principal indices are listed lowest first, and the birefringence is their spread.", "Tensors have x along a and y in the plane of a and b, and a Born tensor is that of the atom at its site's listed position, with a row for each direction of the field. An element's sites are numbered in the structure's order.", "The listed frequencies are harmonic, at Γ and transverse, with each degenerate set given once. Stability away from Γ wasn't calculated.", "The static permittivity is for a cell that keeps its shape, so it leaves out any part from a piezoelectric strain.", "The remaining notes are on the crystal's structure and ground state.", "The gap in r²SCAN+rVV10 is typically 20 to 30% too narrow, by our tests."], "structure": {"cell": {"a": 4.404, "b": 8.079, "c": 12.468, "beta": 90.14}, "sites": [["N", "4a", 0, 0.1487, 0], ["H", "4a", 0.013, 0.2666, 0.032], ["H", "4a", 0.198, 0.0863, 0.0164], ["H", "4a", 0.3227, 0.4144, 0.5357], ["H", "4a", 0.4634, 0.3455, 0.4193], ["B", "4a", 0.3899, 0.3399, 0.8052], ["As", "4a", 0.397, 0.0174, 0.7223], ["O", "4a", 0.0164, 0.4695, 0.0975], ["O", "4a", 0.1179, 0.1286, 0.2226], ["O", "4a", 0.1658, 0.4736, 0.8169], ["O", "4a", 0.2236, 0.1896, 0.7729], ["F", "4a", 0.0249, 0.1777, 0.4064]], "relaxed_in": "r²SCAN+rVV10", "starting_structure": "a calculated one from the Materials Project"}, "values": {"static_permittivity": 5.51, "electronic_permittivity": 2.52, "ionic_permittivity": 2.99, "refractive_index": 1.59, "principal_refractive_indices": [1.569, 1.592, 1.605], "birefringence": 0.036, "reflectance_below_the_gap": 0.052, "electronic_polarisability_Å3_per_formula_unit": 8.92, "static_permittivity_tensor": [[6.2, 0, -0.24], [0, 5.75, 0], [-0.24, 0, 4.59]], "electronic_permittivity_tensor": [[2.53, 0, -0.02], [0, 2.58, 0], [-0.02, 0, 2.47]], "born_charges_e": [{"site": "N", "mean": -0.67, "tensor": [[-0.64, -0.06, 0.08], [-0.05, -0.69, -0.01], [0.03, -0.01, -0.69]]}, {"site": "H1", "mean": 0.55, "tensor": [[0.22, -0.03, 0.01], [0, 0.9, 0.29], [0, 0.42, 0.51]]}, {"site": "H2", "mean": 0.47, "tensor": [[0.56, -0.21, 0.17], [-0.21, 0.37, -0.12], [0.27, -0.18, 0.48]]}, {"site": "H3", "mean": 0.55, "tensor": [[0.72, -0.32, -0.23], [-0.28, 0.41, 0.17], [-0.35, 0.23, 0.52]]}, {"site": "H4", "mean": 0.45, "tensor": [[0.4, -0.05, -0.07], [-0.02, 0.32, -0.03], [-0.01, -0.02, 0.63]]}, {"site": "B", "mean": 2.55, "tensor": [[2.75, -0.52, -0.69], [0.49, 2.83, -0.09], [0.28, -0.08, 2.08]]}, {"site": "As", "mean": 3.39, "tensor": [[3.56, 0.27, 0.21], [-0.13, 3.59, -0.02], [-0.16, 0.04, 3.01]]}, {"site": "O1", "mean": -1.49, "tensor": [[-1.32, -0.01, 0.15], [-0.03, -1.35, -0.05], [0.22, -0.02, -1.79]]}, {"site": "O2", "mean": -1.57, "tensor": [[-2.1, 0.58, 0.64], [0.71, -1.44, -0.33], [0.36, -0.17, -1.16]]}, {"site": "O3", "mean": -1.61, "tensor": [[-2.05, 0.79, -0.31], [0.59, -1.65, 0.11], [-0.36, 0.12, -1.14]]}, {"site": "O4", "mean": -1.62, "tensor": [[-1.24, -0.07, 0.2], [-0.25, -2.51, -0.5], [0.1, -0.4, -1.1]]}, {"site": "F", "mean": -1.0, "tensor": [[-0.88, -0.12, -0.17], [0, -0.78, -0.09], [-0.37, -0.12, -1.35]]}], "infrared_active_frequencies_cm-1": [53, 53, 81, 126, 128, 144, 145, 161, 169, 187, 190, 236, 248, 258, 259, 268, 273, 292, 299, 347, 356, 387, 388, 400, 401, 407, 408, 425, 427, 453, 454, 502, 506, 574, 574, 589, 590, 806, 806, 829, 830, 893, 900, 904, 922, 928, 928, 953, 962, 1058, 1118, 1441, 1442, 1472, 1473, 1527, 1540, 1730, 1730, 1744, 1744, 3181, 3181, 3192, 3208, 3304, 3306, 3482, 3497], "permittivity_that_each_adds": [0.0, 0.01, 0.0, 0.0, 0.09, 0.03, 0.01, 0.03, 0.04, 0.1, 0.34, 0.38, 0.05, 0.05, 0.02, 0.17, 0.09, 0.13, 0.02, 0.06, 0.16, 0.0, 0.14, 0.01, 0.0, 0.0, 0.01, 0.07, 0.1, 0.02, 0.0, 0.03, 0.01, 0.01, 0.0, 0.02, 0.0, 0.01, 0.02, 0.01, 0.0, 0.07, 0.24, 0.02, 0.01, 0.0, 0.18, 0.05, 0.0, 0.08, 0.0, 0.01, 0.0, 0.0, 0.01, 0.01, 0.0, 0.0, 0.0, 0.0, 0.0, 0.0, 0.01, 0.01, 0.0, 0.01, 0.0, 0.01, 0.0], "other_optical_frequencies_cm-1": [], "highest_polar_longitudinal_frequency_cm-1": 3497}, "ground_state": {"method": "r²SCAN+rVV10", "program": "dft", "energy_above_hull_meV_per_atom": 20, "magnetic_order": "none"}, "notes_on_the_results": {"notes": ["Light that passes straight through the layers has indices of 1.591 and 1.605, which differ by 0.014.", "For a field straight across the layers the static permittivity is 4.59. Of the 2.99 that the ions add to the mean permittivity, 0.38 comes from the vibration at 236 cm⁻¹ (kinetic energy 51% N, 19% O, 14% H and 12% F) and 0.34 from that at 190 cm⁻¹ (45% N, 21% O, 17% H and 11% F). The lowest vibration that adds 0.1 or more is at 187 cm⁻¹ (32% N, 30% F, 24% O and 11% H), and adds 0.10. The polar vibrations' mean frequency, weighted by what each adds and taken over inverse squares, is 269 cm⁻¹. That leaves out those under 128 cm⁻¹, which together add only 0.02.", "The lowest optical vibration's kinetic energy is 45% As and 40% O, and the highest one's 92% H."], "on_the_method": {"known_error": "In our tests against measurements, in r²SCAN, electronic permittivities of main-group and closed-shell compounds were typically 4% too high (65 crystals), and static ones under 20 were 4% off (85, mostly measured at room temperature), but no tested crystal was molecular or hydrogen-bonded."}}, "run_times": {"this_property": ["r²SCAN+rVV10 finite-difference Γ-point phonons with their ground state (24 atoms, 50 k-points): 6.4 min on 16 vCPUs (Intel Xeon).", "r²SCAN DFPT permittivity and Born charges with their ground state (24 atoms, 50 k-points, further k-points of its own for the field's response): 19 s on 16 vCPUs (AMD EPYC).", "Together these used 1.8 vCPU-hours."]}}